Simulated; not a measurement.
{"material": "Re(0001) on ZrO₂(001) (tetragonal zirconia structure)", "family": "metal films on oxides and halides", "design": {"metal": "Re(0001)", "substrate": "t-ZrO2(001)"}, "interface": "Re(0001) on ZrO₂(001) (tetragonal zirconia structure)", "metal_structure": "hcp", "model": "A clean film on a clean face, at 0 K. It is strained to a common cell with at least six of its atoms to a layer, and never to a smaller one or a multiple of that, even where the two lattices match, so it usually meets the face at many different sites. The work of adhesion is the work to part them, or twice the metal's surface energy if that is less. The contact angle follows from it by the Young–Dupré equation.", "method": "r²SCAN+rVV10 with PAW at 450 eV, in the DFT code. The learned potential PET-MAD searched for the face's reconstruction and the film's placing, and DFT relaxed the lowest that it found, with the ceramic's lower half held and the film's outer layers rigid. There is no dipole correction. Each material's crystal and surface energy, and an insulator's band edges, were calculated once beforehand, and aren't among this design's timed runs.", "check_against_measurements": {"summary": "The work of adhesion was compared with published wetting, mostly read at second hand (Harding 1970, Ogino 1973, Li 1992, Gladkikh 2015, and others). Nearly all is of liquid drops, whose works were divided by 0.78, the median ratio of the liquids' measured tensions to the calculated surface energies. On 46 pairs, changes were 0.73 J/m² off, against 0.84 for predicting none, but changes of substrate alone were no better than predicting none, and Fe, Co and Ni on silica came out about 1 J/m² too low. So the least change is supported only for a change of metal. A single contact angle, fitted to all pairs, does better, at 0.60. Pairs that reacted in the laboratory were left out, though some are allowed here, such as Ti on MgO. The angle was not scored, and the height and the barrier are unchecked. Three pairs that were found later, on Y₂O₃ and BaTiO₃, were missed by 0.4 to 0.6 J/m², and leave those figures nearly as they are. Only 16 of the listed crystals were compared, so the rest are unchecked, as are films of Sb, Bi and compounds.", "properties": {"work of adhesion": {"bar": "missed, with an error in a change of 0.73 J/m² where at most 0.45 was allowed, and 73% of signs right where 80% were needed", "least_change_taken_as_resolved": "0.8 J/m²"}}, "failed": {"a work of adhesion's change between two substrates": "an error in a change of 0.68 J/m², against a bar of 0.45 and 0.60 for predicting no change"}}, "work_of_adhesion_J_per_m2": 1.52, "work_to_part_J_per_m2": 1.52, "work_to_part_before_sides_relax_J_per_m2": 2.38, "work_to_part_by_PET_MAD_J_per_m2": 1.27, "given_back_as_sides_relax_J_per_m2": {"film": 0.19, "ceramic": 0.67}, "contact_angle_degrees": 122, "metal_surface_energy_J_per_m2": 3.21, "ceramic_surface_energy_mean_of_both_faces_J_per_m2": 1.67, "first_layer_above_highest_ceramic_atom_angstrom": 1.74, "first_layer_to_nearest_ceramic_atom": {"Re–O": {"least_angstrom": 2.05, "mean_angstrom": 2.28, "film_atoms": 12, "film_atoms_near_the_least": 10, "near_means_within_angstrom": 0.35}, "Re–Zr": {"least_angstrom": 2.92, "mean_angstrom": 3.19, "film_atoms": 12, "film_atoms_near_the_least": 8, "near_means_within_angstrom": 0.35}}, "in_the_top_angstrom_of_a_cell_of_the_bare_face": "1 O and 1 Zr", "area_angstrom2": 77.5, "film_principal_strains": [0.0265, -0.0414], "angle_as_laid_between_film_shortest_in_plane_bond_and_face_shortest_repeat_degrees": 0.0, "k_mesh": [3, 3, 1], "electron_barrier_with_HSE06_edges_eV": 1.39, "ceramic_HSE06_gap_on_its_mesh_eV": 5.71, "barrier_range_over_the_middle_atoms_eV": 0.23, "barrier_definition": "The bulk's HSE06 conduction edge, lined up on the electrostatic potential at the slab's middle atoms, less the slab's r²SCAN+rVV10 Fermi level. The range is the span of those atoms' line-ups. That span is between single sites of a thin, relaxed slab, and isn't the mean's error. In 173 test designs the innermost atoms alone moved the mean by at most about 0.25 eV.", "bulk_HSE06_and_r2SCAN_edges_seconds_on_16_CPUs": 43, "structure_relaxed_by_PET_MAD": {"cell_angstrom": [[3.593, 7.187, 0.0], [-7.187, 7.187, 0.0], [0.0, 0.0, 29.289]], "elements": ["O", "O", "O", "O", "O", "O", "Zr", "Zr", "Zr", "Zr", "Zr", "Zr", "O", "O", "O", "O", "O", "O", "O", "O", "O", "O", "O", "O", "Zr", "Zr", "Zr", "Zr", "Zr", "Zr", "O", "O", "O", "O", "O", "O", "O", "O", "O", "O", "O", "O", "Zr", "Zr", "Zr", "Zr", "Zr", "Zr", "O", "O", "O", "O", "O", "O", "O", "O", "O", "O", "O", "O", "Zr", "Zr", "Zr", "Zr", "Zr", "Zr", "O", "O", "O", "O", "O", "O", "Re", "Re", "Re", "Re", "Re", "Re", "Re", "Re", "Re", "Re", "Re", "Re", "Re", "Re", "Re", "Re", "Re", "Re", "Re", "Re", "Re", "Re", "Re", "Re", "Re", "Re", "Re", "Re", "Re", "Re", "Re", "Re", "Re", "Re", "Re", "Re", "Re", "Re", "Re", "Re", "Re", "Re", "Re", "Re", "Re", "Re", "Re", "Re"], "positions_angstrom": [[-1.832, 3.592, 5.5], [-1.832, 7.185, 5.5], [-1.832, 10.779, 5.5], [-5.426, 7.185, 5.5], [1.761, 3.592, 5.5], [1.761, 7.185, 5.5], [-0.037, 10.779, 6.444], [-3.631, 7.185, 6.444], [-3.631, 10.779, 6.444], [3.556, 7.185, 6.444], [-0.037, 3.592, 6.444], [-0.037, 7.185, 6.444], [-3.624, 5.389, 7.387], [-3.624, 8.982, 7.387], [-3.624, 12.576, 7.387], [-0.031, 1.795, 7.387], [-0.031, 5.389, 7.387], [-0.031, 8.982, 7.387], [-1.818, 3.592, 8.101], [-1.818, 7.186, 8.101], [-1.818, 10.779, 8.101], [-5.412, 7.186, 8.101], [1.775, 3.592, 8.101], [1.775, 7.186, 8.101], [-1.796, 5.389, 9.085], [-1.796, 8.983, 9.085], [-5.389, 5.389, 9.085], [-5.389, 8.983, 9.085], [1.798, 5.389, 9.085], [-1.796, 1.796, 9.085], [-3.594, 5.39, 10.118], [-3.594, 8.984, 10.118], [-3.594, 12.577, 10.118], [0.0, 1.797, 10.118], [-0.0, 5.39, 10.118], [0.0, 8.984, 10.118], [-1.794, 3.6, 10.712], [-1.797, 7.185, 10.774], [-1.808, 10.792, 10.77], [-5.386, 7.194, 10.686], [1.79, 3.592, 10.75], [1.784, 7.201, 10.793], [0.02, 10.808, 11.688], [-3.613, 7.207, 11.695], [-3.602, 10.819, 11.74], [-3.554, 14.43, 11.677], [-0.007, 3.644, 11.705], [-0.005, 7.228, 11.767], [-3.736, 5.415, 12.686], [-3.632, 8.982, 12.782], [-3.71, 12.653, 12.77], [-0.067, 1.828, 12.698], [-0.021, 5.401, 12.796], [-0.149, 9.045, 12.78], [-1.883, 3.641, 13.332], [-1.829, 7.179, 13.442], [-2.072, 10.808, 13.45], [-5.476, 7.237, 13.307], [1.843, 3.637, 13.384], [1.584, 7.257, 13.496], [-1.831, 5.391, 14.366], [-1.954, 8.992, 14.364], [-1.869, 12.621, 14.286], [-5.446, 9.03, 14.294], [1.831, 5.437, 14.351], [1.704, 9.072, 14.345], [-3.689, 5.01, 15.09], [-3.754, 8.232, 15.358], [-3.588, 13.37, 15.322], [-0.037, 2.248, 15.1], [-0.012, 5.138, 15.43], [-0.115, 9.37, 15.38], [-5.058, 24.061, 17.139], [-3.614, 21.546, 17.24], [-2.208, 19.095, 17.125], [-7.75, 24.018, 16.978], [-6.28, 21.682, 17.066], [-4.827, 19.137, 17.163], [-3.364, 16.71, 17.13], [-8.998, 21.616, 17.264], [-7.514, 19.294, 17.113], [-6.086, 16.796, 17.146], [-0.937, 21.481, 17.081], [-6.687, 26.411, 16.996], [-6.514, 24.81, 19.298], [-5.008, 22.444, 19.286], [-3.505, 20.006, 19.337], [-1.988, 17.563, 19.279], [-7.686, 22.42, 19.302], [-6.204, 20.049, 19.26], [-4.68, 17.601, 19.326], [-3.236, 15.197, 19.297], [-8.918, 19.986, 19.283], [-3.798, 24.846, 19.318], [-2.3, 22.417, 19.306], [-0.831, 19.986, 19.237], [-5.129, 23.994, 21.564], [-3.631, 21.598, 21.564], [-2.134, 19.202, 21.564], [-7.824, 23.994, 21.564], [-6.326, 21.598, 21.564], [-4.829, 19.202, 21.564], [-3.332, 16.807, 21.564], [-9.022, 21.598, 21.564], [-7.524, 19.202, 21.564], [-6.027, 16.807, 21.564], [-0.936, 21.598, 21.564], [-6.626, 26.389, 21.564], [-6.526, 24.792, 23.789], [-5.029, 22.396, 23.789], [-3.532, 20.001, 23.789], [-2.034, 17.605, 23.789], [-7.724, 22.396, 23.789], [-6.227, 20.001, 23.789], [-4.729, 17.605, 23.789], [-3.232, 15.209, 23.789], [-8.922, 20.001, 23.789], [-3.831, 24.792, 23.789], [-2.334, 22.396, 23.789], [-0.836, 20.001, 23.789]]}, "structure_relaxed_by_DFT": {"cell_angstrom": [[3.593, 7.187, 0.0], [-7.187, 7.187, 0.0], [0.0, 0.0, 29.289]], "elements": ["O", "O", "O", "O", "O", "O", "Zr", "Zr", "Zr", "Zr", "Zr", "Zr", "O", "O", "O", "O", "O", "O", "O", "O", "O", "O", "O", "O", "Zr", "Zr", "Zr", "Zr", "Zr", "Zr", "O", "O", "O", "O", "O", "O", "O", "O", "O", "O", "O", "O", "Zr", "Zr", "Zr", "Zr", "Zr", "Zr", "O", "O", "O", "O", "O", "O", "O", "O", "O", "O", "O", "O", "Zr", "Zr", "Zr", "Zr", "Zr", "Zr", "O", "O", "O", "O", "O", "O", "Re", "Re", "Re", "Re", "Re", "Re", "Re", "Re", "Re", "Re", "Re", "Re", "Re", "Re", "Re", "Re", "Re", "Re", "Re", "Re", "Re", "Re", "Re", "Re", "Re", "Re", "Re", "Re", "Re", "Re", "Re", "Re", "Re", "Re", "Re", "Re", "Re", "Re", "Re", "Re", "Re", "Re", "Re", "Re", "Re", "Re", "Re", "Re"], "positions_angstrom": [[-1.832, 3.592, 5.5], [-1.832, 7.185, 5.5], [-1.832, 10.779, 5.5], [-5.426, 7.185, 5.5], [1.761, 3.592, 5.5], [1.761, 7.185, 5.5], [-0.037, 10.779, 6.444], [-3.631, 7.185, 6.444], [-3.631, 10.779, 6.444], [3.556, 7.185, 6.444], [-0.037, 3.592, 6.444], [-0.037, 7.185, 6.444], [-3.624, 5.389, 7.387], [-3.624, 8.982, 7.387], [-3.624, 12.576, 7.387], [-0.031, 1.795, 7.387], [-0.031, 5.389, 7.387], [-0.031, 8.982, 7.387], [-1.818, 3.592, 8.101], [-1.818, 7.186, 8.101], [-1.818, 10.779, 8.101], [-5.412, 7.186, 8.101], [1.775, 3.592, 8.101], [1.775, 7.186, 8.101], [-1.796, 5.389, 9.085], [-1.796, 8.983, 9.085], [-5.389, 5.389, 9.085], [-5.389, 8.983, 9.085], [1.798, 5.389, 9.085], [-1.796, 1.796, 9.085], [-3.594, 5.39, 10.118], [-3.594, 8.984, 10.118], [-3.594, 12.577, 10.118], [0.0, 1.797, 10.118], [0.0, 5.39, 10.118], [0.0, 8.984, 10.118], [-1.802, 3.593, 10.69], [-1.8, 7.187, 10.739], [-1.806, 10.783, 10.716], [-5.392, 7.187, 10.67], [1.79, 3.594, 10.711], [1.787, 7.191, 10.74], [0.004, 10.778, 11.705], [-3.619, 7.189, 11.712], [-3.601, 10.792, 11.733], [-3.57, 14.393, 11.697], [-0.01, 3.622, 11.714], [-0.003, 7.202, 11.747], [-3.672, 5.392, 12.666], [-3.629, 8.977, 12.768], [-3.668, 12.607, 12.746], [0.007, 1.805, 12.66], [-0.011, 5.405, 12.752], [-0.099, 9.001, 12.752], [-1.832, 3.604, 13.288], [-1.834, 7.171, 13.415], [-1.967, 10.773, 13.357], [-5.426, 7.194, 13.274], [1.824, 3.623, 13.342], [1.681, 7.235, 13.422], [-1.811, 5.368, 14.33], [-1.965, 8.96, 14.357], [-1.845, 12.574, 14.253], [-5.468, 9.008, 14.249], [1.835, 5.429, 14.337], [1.662, 9.044, 14.325], [-3.677, 4.988, 15.073], [-3.815, 8.236, 15.373], [-3.554, 13.35, 15.276], [-0.047, 2.114, 15.085], [0.007, 5.067, 15.336], [-0.136, 9.404, 15.315], [-5.012, 24.039, 17.142], [-3.574, 21.583, 17.262], [-2.21, 19.11, 17.139], [-7.733, 24.08, 16.981], [-6.234, 21.667, 17.022], [-4.779, 19.173, 17.134], [-3.345, 16.714, 17.116], [-8.944, 21.616, 17.277], [-7.472, 19.298, 17.111], [-6.052, 16.831, 17.133], [-0.88, 21.478, 17.029], [-6.652, 26.403, 16.967], [-6.464, 24.809, 19.236], [-4.981, 22.444, 19.26], [-3.478, 20.031, 19.283], [-1.938, 17.596, 19.251], [-7.645, 22.421, 19.234], [-6.165, 20.042, 19.245], [-4.641, 17.62, 19.275], [-3.189, 15.226, 19.248], [-8.878, 19.998, 19.248], [-3.76, 24.838, 19.261], [-2.244, 22.429, 19.266], [-0.793, 20.011, 19.185], [-5.09, 23.985, 21.545], [-3.593, 21.589, 21.545], [-2.096, 19.194, 21.545], [-7.785, 23.985, 21.545], [-6.288, 21.589, 21.545], [-4.791, 19.194, 21.545], [-3.293, 16.798, 21.545], [-8.983, 21.589, 21.545], [-7.486, 19.194, 21.545], [-5.988, 16.798, 21.545], [-0.898, 21.589, 21.545], [-6.587, 26.381, 21.545], [-6.488, 24.784, 23.77], [-4.99, 22.388, 23.77], [-3.493, 19.992, 23.77], [-1.996, 17.597, 23.77], [-7.685, 22.388, 23.77], [-6.188, 19.992, 23.77], [-4.691, 17.597, 23.77], [-3.194, 15.201, 23.77], [-8.883, 19.992, 23.77], [-3.792, 24.784, 23.77], [-2.295, 22.388, 23.77], [-0.798, 19.992, 23.77]]}, "run_times": ["search of a film's placings with PET-MAD (120 atoms): 143 s on 16 vCPUs (AMD EPYC).", "r²SCAN+rVV10 relaxation of a slab, 5 runs (48 to 120 atoms): 39 to 503 s each on 16 vCPUs (AMD EPYC, Intel Xeon).", "r²SCAN+rVV10 levels of a slab (120 atoms): 75 s on 16 vCPUs (AMD EPYC)."]}